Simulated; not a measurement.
{"formula": "C17H16O3", "space_group": "P2_1", "property": "orbital make-up of the electronic states", "method": {"name": "r²SCAN+rVV10, with Löwdin's projections of the states", "program": "our DFT code", "known_error": "In our tests on 61 crystals, our DFT code and VASP agreed within 0.05 eV on a centre and 1 point on a share nine times in ten, but another choice of orbitals often changes a share by 10 to 60% of itself, and typically moves a centre by 0.1 eV, or by 0.3 for an early metal's d and 0.7 for a metal's p."}, "notes": ["Our DFT code projects the states on free atoms' orbitals, made orthogonal by Löwdin's method, and our own script averages over energy, so counts and shares are approximate.", "A shell's centre is the mean energy of the middle 80% of its filled states, over all its element's atoms, and its marks are the means around their 10% and 90% points. Its count includes its share of the bonds, so a formally empty shell has one too.", "What a shell has below the lowest energy that is counted, as in the 2s bands of N, O and F, is left out, so its count can be short.", "Energies are from the valence-band top, and states are counted down to −12 eV. A shell may have gaps between its marks, so its centre is a mean and needn't be a level. Weight in a distant band can pull a mark far out, and the centre too.", "The shares of the highest filled and the lowest empty state are means over any states that are degenerate with them. Those within 0.3 eV can differ, since a flatter band nearby can outweigh that state.", "The rest of the states lies in shells that aren't named, such as most elements' outer s, or in no orbital, as between the atoms.", "The remaining notes are on the crystal's structure and ground state.", "In a crystal of molecules, the gap in r²SCAN+rVV10 was typically 35 to 45% narrower than by G₀W₀ in our tests."], "values": {"filled_shells": {"C 2p": {"electrons_per_atom": 2.8, "centre_eV": -4.8, "lower_mark_eV": -9.1, "upper_mark_eV": -0.9}, "H 1s": {"electrons_per_atom": 0.7, "centre_eV": -5.48, "lower_mark_eV": -9.3, "upper_mark_eV": -2.8}, "O 2p": {"electrons_per_atom": 4.3, "centre_eV": -3.81, "lower_mark_eV": -7.5, "upper_mark_eV": -0.3}}, "shares_within_0.3_eV_of_the_valence_band_top_percent": {"C 2p": 64, "O 2p": 32, "H 1s": 2, "the rest": 1}, "shares_within_0.3_eV_of_the_conduction_band_bottom_percent": {"C 2p": 82, "O 2p": 14, "H 1s": 1, "the rest": 3}, "shares_of_the_highest_filled_state_percent": {"C 2p": 75, "O 2p": 21, "H 1s": 2, "the rest": 1}, "shares_of_the_lowest_empty_state_percent": {"C 2p": 83, "O 2p": 12, "H 1s": 1, "the rest": 4}}, "structure": {"cell": {"a": 7.557, "b": 5.487, "c": 15.645, "beta": 91.38}, "sites": [["C", "2a", 0.1166, 0, 0.0945], ["C", "2a", 0.1416, 0.4121, 0.5491], ["C", "2a", 0.1554, 0.9582, 0.0095], ["C", "2a", 0.17, 0.8374, 0.1579], ["C", "2a", 0.1809, 0.0064, 0.7327], ["C", "2a", 0.1913, 0.2101, 0.5986], ["C", "2a", 0.1922, 0.4278, 0.4652], ["C", "2a", 0.251, 0.7506, 0.987], ["C", "2a", 0.2649, 0.628, 0.1361], ["C", "2a", 0.2867, 0.4488, 0.2829], ["C", "2a", 0.2934, 0.2431, 0.428], ["C", "2a", 0.2938, 0.025, 0.5632], ["C", "2a", 0.3057, 0.5861, 0.0501], ["C", "2a", 0.3235, 0.4498, 0.1992], ["C", "2a", 0.3435, 0.0437, 0.4789], ["C", "2a", 0.3516, 0.2498, 0.3385], ["C", "2a", 0.3621, 0.5011, 0.8763], ["H", "2a", 0.0432, 0.1618, 0.1114], ["H", "2a", 0.062, 0.554, 0.5773], ["H", "2a", 0.1102, 0.0828, 0.9598], ["H", "2a", 0.1174, 0.0388, 0.7933], ["H", "2a", 0.1398, 0.8747, 0.2239], ["H", "2a", 0.134, 0.8336, 0.7056], ["H", "2a", 0.1528, 0.588, 0.4293], ["H", "2a", 0.2063, 0.5914, 0.3097], ["H", "2a", 0.2807, 0.3454, 0.8941], ["H", "2a", 0.3244, -0.0003, 0.7425], ["H", "2a", 0.3327, 0.8667, 0.6004], ["H", "2a", 0.3791, 0.4235, 0.0342], ["H", "2a", 0.3729, 0.5117, 0.8072], ["H", "2a", 0.4025, 0.2999, 0.1758], ["H", "2a", 0.4233, 0.902, 0.4507], ["H", "2a", 0.4942, 0.4809, 0.9054], ["O", "2a", 0.1309, 0.207, 0.6791], ["O", "2a", 0.2823, 0.724, 0.9025], ["O", "2a", 0.4515, 0.0911, 0.3113]], "relaxed_in": "r²SCAN+rVV10", "starting_structure": "a measured one from the Crystallography Open Database"}, "ground_state": {"method": "r²SCAN+rVV10", "program": "our DFT code", "energy_above_hull_meV_per_atom": 211, "magnetic_order": "none"}, "run_times": {"this_property": ["Our DFT code, r²SCAN+rVV10 single point with density of states (72 atoms, 60 k-points, 320-point k-mesh for the density of states): 6.2 min on 16 vCPUs (Intel Xeon)."]}}